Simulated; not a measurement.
{"material": "amorphous Si₁₂Se₈₈", "nominal_atomic_percent": {"Se": 88.0, "Si": 12.0}, "how_its_cells_were_made": "A learned potential (a NEP) cooled 6 melts of about 100 atoms (starting temperature 1200 K) at 0.7 K/ps, under 0.3 GPa, and another, PET-MAD, annealed them. VASP, in r²SCAN+rVV10 without spin, then relaxed each glass's atoms and volume at 0 K. The melts were cooled under a load, which was chosen to bring six trial glasses near their measured densities. So fast a quench leaves more disorder than a real glass has, and the composition may really crystallise or unmix.", "cell": "Number 1 of 6. One cell's values scatter about the glass's.", "atoms_in_the_cell": {"Se": 88, "Si": 12}, "structure": {"method": "A learned potential's quench, last relaxed in r²SCAN+rVV10 by our DFT code.", "cubic_cell_side_angstrom": 14.648, "positions_angstrom": {"Se": [[11.75, 3.28, 0.02], [4.18, 5.24, 0.16], [14.15, 0.48, 0.32], [10.42, 5.3, 11.58], [12.24, 4.18, 2.17], [12.79, 11.06, 5.93], [11.61, 13.29, 8.64], [12.01, 4.12, 10.24], [3.21, 2.25, 10.05], [13.59, 0.67, 6.91], [3.06, 3.85, 8.3], [5.34, 0.75, 1.81], [0.37, 5.07, 0.62], [2.31, 7.37, 2.53], [2.31, 10.37, 0.35], [6.03, 1.98, 7.02], [5.65, 4.99, 5.52], [3.66, 3.88, 4.82], [0.0, 7.71, 5.15], [11.1, 8.56, 9.25], [12.0, 1.87, 11.12], [14.48, 2.29, 8.36], [1.75, 3.81, 2.06], [5.38, 10.68, 8.16], [7.54, 2.53, 10.37], [11.5, 13.52, 12.89], [6.6, 6.15, 12.21], [9.92, 11.79, 9.57], [3.88, 7.88, 9.67], [0.59, 2.74, 3.79], [2.84, 14.15, 14.2], [4.26, 12.58, 4.48], [8.94, 14.07, 2.08], [8.67, 7.54, 5.83], [2.19, 8.39, 13.67], [12.74, 8.38, 0.61], [5.62, 8.38, 0.67], [8.01, 5.35, 0.64], [14.3, 13.85, 3.77], [8.91, 9.8, 6.42], [7.68, 7.85, 9.34], [11.1, 5.3, 7.69], [1.63, 10.27, 7.6], [14.08, 13.12, 1.49], [9.69, 8.6, 12.57], [8.35, 13.45, 9.87], [0.05, 3.91, 13.24], [8.9, 2.39, 12.31], [10.77, 1.37, 4.43], [0.71, 5.77, 6.39], [6.32, 9.92, 11.84], [3.6, 3.69, 11.83], [5.6, 14.34, 7.7], [1.65, 10.79, 4.02], [9.41, 9.55, 1.09], [1.63, 4.99, 11.87], [10.79, 7.61, 1.57], [14.09, 11.11, 13.24], [3.23, 0.01, 4.39], [6.59, 13.01, 4.48], [11.48, 1.77, 6.61], [9.8, 10.78, 4.5], [9.16, 3.88, 7.31], [9.13, 2.02, 8.7], [8.65, 1.34, 0.74], [2.49, 0.66, 6.55], [7.96, 6.08, 2.88], [12.34, 13.04, 4.75], [10.75, 6.48, 5.68], [3.75, 8.1, 5.84], [7.4, 4.2, 4.19], [12.23, 11.44, 11.89], [14.05, 4.23, 5.27], [14.34, 8.84, 10.44], [13.28, 7.97, 8.55], [7.7, 13.44, 7.52], [10.43, 3.51, 3.5], [8.14, 10.07, 2.93], [13.35, 7.35, 11.99], [6.02, 0.19, 12.66], [2.85, 12.74, 12.22], [9.15, 13.04, 13.01], [0.62, 12.65, 11.74], [14.27, 1.52, 10.59], [13.74, 9.64, 2.39], [13.29, 11.82, 8.15], [5.98, 12.14, 0.7], [11.79, 1.0, 0.44]], "Si": [[1.34, 9.41, 2.21], [7.68, 8.08, 11.61], [5.06, 14.1, 14.61], [6.69, 13.61, 2.3], [6.16, 6.34, 14.45], [3.65, 9.22, 7.84], [5.81, 9.12, 9.76], [3.85, 2.5, 6.64], [8.21, 0.46, 13.32], [1.73, 9.13, 5.6], [3.54, 7.39, 0.58], [11.18, 7.43, 11.25]]}}, "density": {"method": "The volume that VASP's r²SCAN+rVV10 gave after the learned potential's quench.", "known_error": "It was about 4% under the measured density in 32 chalcogenide glasses and films.", "g_per_cm3": 3.85}, "thermal_conductivity": {"method": "Calculated by the harmonic theory of Allen and Feldman, in r²SCAN+rVV10 without spin, by our plane-wave PAW DFT code. That relaxed the cell's atoms again at its volume, to 0.003 eV/Å, and found its force constants by perturbation theory, at 300 eV and Γ. They were interpolated to 4×4×4 wavevectors, with the long-ranged forces of the Born charges. A mode's diffusivity sums its couplings to the others by the heat flux, and we gave that sum's delta function a Gaussian's standard deviation of 0.38 meV, which is four spacings of the lower half of the modes. The modes have Bose–Einstein statistics, and the structure is frozen at every temperature. Anharmonicity, the long free paths of sound waves, any electrons' heat and a film's interfaces are left out.", "known_error": "It usually reads low, and it failed its check on changes. For about 35 chalcogenide glasses and films at room temperature, it gave a median of about 0.75 of the measured value, and 0.6 to 1.15 for eight in ten. Most bulk selenides read about 0.7, as did Ge₂Sb₂Te₅, the best-measured film, while one laboratory's films and two Te-rich glasses mostly read high. It followed the changes among bulk Ge–Ga–Se glasses, but among like tellurides it did worse than assuming none. Other temperatures are unchecked, and many such glasses soften or crystallise below 600 K.", "at_300_k_w_per_m_k": 0.132, "along_x_y_and_z_at_300_k_w_per_m_k": [0.146, 0.0894, 0.162], "by_temperature_w_per_m_k": {"100 K": 0.12, "150 K": 0.126, "200 K": 0.129, "250 K": 0.131, "300 K": 0.132, "400 K": 0.133, "500 K": 0.134, "600 K": 0.134}}, "dielectric_response": {"method": "Perturbation theory in r²SCAN+rVV10 by our DFT code, on one shifted k-point, with the ions' part from the harmonic modes at Γ. One soft mode can dominate that part in a cell.", "known_error": "These weren't checked against measurements, and defect levels in a quenched cell's gap can inflate them. In 99 chalcogenide cells the electronic constant was a median 6% above that of a method in VASP, and the static one 9%.", "electronic_dielectric_constant": 6.15, "static_dielectric_constant": 7.37, "mean_born_charges_e": {"Se": -0.32, "Si": 2.38}}, "run_times": ["r²SCAN+rVV10 relaxation, perturbation theory with a field and Allen–Feldman sums in our DFT code (100 atoms): 1,453 s on 16 vCPUs (AMD EPYC)."]}